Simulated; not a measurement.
{"defect": "a vacancy of O", "passivant": "F", "place": "6.3 Å into the amorphous InGa₃Zn₂O₈ from interface 1, amorphous InGa₃Zn₂O₈ under amorphous HfO₂", "stack": "amorphous HfO₂ on amorphous InGa₃Zn₂O₈", "series": ["the passivants of one O vacancy (at O65, a vacancy of O) in a stack of amorphous HfO₂ on amorphous InGa₃Zn₂O₈, by the passivant", "F at the O vacancy of amorphous InGa₃Zn₂O₈ in a stack of amorphous HfO₂ on amorphous InGa₃Zn₂O₈, by its depth at interface 1, amorphous InGa₃Zn₂O₈ under amorphous HfO₂", "F, at the vacancy that O65 leaves in a stack of amorphous HfO₂ on amorphous InGa₃Zn₂O₈, and in stacks made from the same glass, by the channel's share of In among In and Ga"], "model": "The clean cell has 260 atoms and is 11.0 × 11.0 Å in the plane. It repeats 14 Å of amorphous InGa₃Zn₂O₈ and 12 Å of amorphous HfO₂, with no vacuum. The periodic stack has 14 Å of amorphous InGa₃Zn₂O₈ and 12 Å of amorphous HfO₂, with two abrupt interfaces and no hydrogen. Both glasses were melted and quenched together, with walls to keep their cations from mixing, on the learned potential NEP89, and then annealed on the learned potential PET-MAD, while a restraint kept the layers from polarising along the normal. This one was chosen from 8 that r²SCAN relaxed, by their energies, gaps, built-in fields and odd coordinations. It was quenched as InGaZnO₄, and Ga then replaced half of the In, evenly in depth and on the sites with fewer neighbours. r²SCAN aged it by keeping whichever of 601 local disturbances lowered it, and relaxed its atoms and its period at a fixed area. The glass rearranged on that replacement, with atoms moving by up to 2.3 Å, so a site may have other neighbours than in the InGaZnO₄ stack. It is one model of many possible local structures.", "method": "Plane-wave PAW DFT in our DFT code, with waves that fade out about a cutoff of 510 eV and end at 561, the one k-point (¼, ¼, ¼) and 0.01 eV of Gaussian smearing. The meta-GGA r²SCAN and the screened hybrid HSE06 each relaxed all the atoms, at a fixed lattice. The learned potential PET-MAD, which knows no charge, relaxed 86 starts of the bare defect and 48 with the passivant, and proposed their forms. Rough neutral single points, and then the relaxed states' orbitals, suggested which charges could be stable with the Fermi level between about 0.0 and 3.1 eV on HSE06's scale below. No charge past ±4 was tried, nor past ±2 in a cell that differs from the clean one only by an O atom or an added H. r²SCAN relaxed the likeliest forms, and any that were built by rule, with the charge +2, +1, 0, −1 or −2 when bare and +1 or 0 with the passivant. In each charge that the bare defect or the passivated one held, it also relaxed any new form among the lowest two that another learned potential found from those forms and 32 or more distortions. For the bare and the passivated defect that search had two rounds, whose starts and forms are counted together, repeats included. The second had more and other distortions, and handed up to twice as many forms to r²SCAN. HSE06 relaxed the lowest of them, and further starts. Each charge's lowest state was then solved again with a free spin and a search for lower electronic states. A charge counts only if it stays at the defect, and its periodic images are removed by this study's own solution of Komsa and Pasquarello's model for layered dielectrics. The single points are only of the charges that HSE06 holds. So small a cell can't show a shallow level. A layer's band edges are calculated apart, in the same functional on a k-mesh, and lined up by the potential at its inner atoms. They are the bulk material's, and lack a thin layer's confinement, though a monolayer's are those of the lone sheet. A crystal's have r²SCAN's shift from spin–orbit coupling, which nothing else has, and a glass's lie in the tails of its bands. No energy has vibrations or temperature.", "known_errors": "Against 10 measured activation energies of H₂'s reaction with dangling bonds and of the H's loss, with zero-point terms, HSE06 was 0.35 eV off on average (16% of their size). That missed our marks, but beat predicting no change between like cases. The others' mean misses were: HISS 0.36 eV (17%), r²SCAN 0.39 eV (18%). At the Si and Ge of a channel, its barriers counted from H₂ in the gas were on average 0.33 eV too low (21%), and its energies to free an H atom 0.48 eV too high (18%). Some of the measured barriers count from H₂ dissolved in the oxide, which could move that first error by 0.1 eV (6%) either way. Those are all in Si, SiGe, SiC or SiO₂, and no other material's, passivant's or step's energy was checked. r²SCAN's anharmonic X–H stretches were on average 2.6% from 12 measured ones, some of them on free surfaces. That failed our check, as it did no better between like cases than predicting no change. Against 10 measured levels of dangling bonds at Si and SiC under SiO₂, HSE06 was 0.58 eV off on average (28% of the gap). That failed our check, as it did no better between like cases than predicting no change. On Si its +1/0 levels were on average 0.31 eV too low (28%), and its 0/−1 levels 0.13 eV too high (12%). On SiC those of a C adatom over a second-layer C, which may not be the measured centre, were 2.01 eV too high (62%). Against 46 measured levels of main-group defects in bulk crystals, placed in the middle of such stacks' channels, HSE06 gave a value for 43, and was 0.13 eV off on average (7% of the gap). That missed our marks, but beat predicting no change between like cases. Against 24 measured levels of transition metals placed likewise, HSE06 was 0.18 eV off on average (13% of the gap). That passed our check. Against 9 measured levels in insulators, which are less surely assigned, HSE06 gave a value for 7, and was 0.54 eV off on average (8% of the insulator's calculated gap), mostly too low. That missed our marks, but beat predicting no change between like cases. Against 36 measured valence offsets at insulators, HSE06 was 0.73 eV off on average (36% of their size), mostly too low. That missed our marks, but beat predicting no change between like cases. HSE06's isotropic hyperfine couplings were a median of 22% from 9 measured ones. That missed our marks, but beat predicting no change between like cases. A 4×4 k-mesh moved r²SCAN's formation energies of seven defects by up to 0.03 eV (about 1%) in a stack on Si that is 12 Å wide, and a Si vacancy's by 0.18 eV (about 5%) in one of 11 Å. The search for forms had one round unless the method says two, and it can miss a lower one, above all in a glass. After one round, a harder search put some charge over 0.1 eV lower in r²SCAN in 18 of 70 random defects, by 0.55 eV on average (19% of those formation energies) and up to 1.3. After two, a third round did so in 8 of 50 others, by 0.47 eV on average (23% of those formation energies) and up to 1.0. A state with fewer than two unpaired electrons had our DFT code's light search for lower electronic states, and its standard one lowered none of 180 such states. In 139 defects, VASP's r²SCAN levels on the same structures differed by 0.02 eV on average (0.8% of the first layer's HSE06 gap). In 73 cases drawn at random, a wider search from another seed found a passivated form over 0.1 eV lower in r²SCAN for 21, by up to 3.44 eV (74% of its binding energy). In 69 cases, VASP's r²SCAN binding energy on the same structures differed by 0.03 eV on average (0.5%).", "notes": ["The lone interstitial: In HSE06's charge −1 it brings the new bonds Ga30–O66, Zn42–F261 and Zn48–F261. Charge +1 is lower in part of the gap, with holes in a new bond between two of the stack's anions beside the F. At the valence edge only the ion is used, since such a glass can trap holes in that way by itself.", "In HSE06 the valence band of amorphous HfO₂ reaches into the gap of amorphous InGa₃Zn₂O₈, to 0.37 eV, so a level or a Fermi level under that lies in that band.", "Bare: In r²SCAN charge +2 lies 2.44 eV lower, by its relaxation alone, once the defect has moved to a site nearby, which isn't counted here.", "Bare: In charge +1 the atoms ended in different forms in HSE06 and r²SCAN, so part of their difference is one of structure.", "Bare: No vacancy was annealed. An ionic glass can close up around an ionised one, so charge +2 may reach lower forms, which would raise its levels. In two bulk cells of amorphous IGZO, anneals gained 0.5 to 0.9 eV, though much of that may have been the glass's own ageing.", "Bare: A level within about 1 eV of an edge of amorphous InGa₃Zn₂O₈ may be that of a carrier which the glass traps by itself, beside the defect.", "With the passivant: In HSE06 these atoms have left their sites in the clean stack, by up to 1.9 Å: in charge +1, Ga17. The energies and levels of such a charge include that rearrangement.", "With the passivant: Other charges were tried only in r²SCAN, which gave none that HSE06 took up. This cell can't show a shallow level."], "conventions": "Edges, levels and orbitals count from each functional's own valence edge of amorphous InGa₃Zn₂O₈, where that layer comes nearest to the bare defect, though a lone interstitial inside that layer counts from the edge at its own place. A built-in field makes that edge vary with depth, which moves any energy that changes the charge. A binding energy is what it takes to remove the passivant, and a reaction energy is negative where passivation gives energy off. An energy at an edge or at mid-gap has the Fermi level there in amorphous InGa₃Zn₂O₈, and each defect in its lowest held charge. Atoms keep their numbers in the clean stack, added ones follow those, and z runs across the layers. Each near atom is at its periodic image nearest the defect, so a bond may cross the cell's edge. An IAO charge is an atom's charge in our DFT code's intrinsic atomic orbitals.", "band_edges_eV": {"HSE06": {"amorphous InGa₃Zn₂O₈": {"valence": 0.0, "conduction": 2.86}, "amorphous HfO₂": {"valence": 0.37, "conduction": 5.93}}, "HISS": {"amorphous InGa₃Zn₂O₈": {"valence": 0.0, "conduction": 3.81}, "amorphous HfO₂": {"valence": 0.41, "conduction": 6.76}}, "TASK": {"amorphous InGa₃Zn₂O₈": {"valence": 0.0, "conduction": 2.71}, "amorphous HfO₂": {"valence": 0.24, "conduction": 5.56}}, "r²SCAN": {"amorphous InGa₃Zn₂O₈": {"valence": 0.0, "conduction": 1.71}, "amorphous HfO₂": {"valence": 0.26, "conduction": 4.71}}}, "binding_energy_eV": {"against a free F atom": {"with both in charge +1": {"HSE06": 6.48, "HISS": 6.87, "r²SCAN": 6.57}, "at the valence edge": {"HSE06": 3.73, "HISS": 3.6, "r²SCAN": 4.78}, "at mid-gap": {"HSE06": 5.16, "HISS": 5.51, "r²SCAN": 5.64}, "at the conduction edge": {"HSE06": 4.96, "HISS": 4.76, "r²SCAN": 5.45}}, "against interstitial F, as found at one place 5.4 Å into the amorphous InGa₃Zn₂O₈": {"at the valence edge, with that as the fluoride ion": {"HSE06": 3.29, "r²SCAN": 3.06}, "at mid-gap, with that as the fluoride ion": {"HSE06": 3.29, "r²SCAN": 3.06}, "at the conduction edge, with that as the fluoride ion": {"HSE06": 1.65, "r²SCAN": 2.02}, "at mid-gap, with that in its lowest charge, which in HSE06 is +1": {"HSE06": 2.74, "r²SCAN": 3.06}}}, "reaction_energy_at_mid-gap_eV": {"exchanging atoms with F₂ molecules": {"HSE06": -4.38, "HISS": -4.86, "r²SCAN": -4.78}, "from HF, giving off 1/2 H₂": {"HSE06": -1.48, "HISS": -1.82, "r²SCAN": -1.97}}, "effect on the gap of amorphous InGa₃Zn₂O₈": {"bare, it has a deep level in the gap; with the passivant, it has the charge +1 across the gap, as a fixed charge or an ionised donor": ["HSE06", "HISS", "r²SCAN"]}, "lowest_held_charges_as_the_Fermi_level_rises_through_that_gap": {"bare": {"HSE06": ["+2", "0"], "HISS": ["+2", "0"], "TASK": ["+2", "0"], "r²SCAN": ["+2", "0"]}, "passivated": {"HSE06": ["+1"], "HISS": ["+1"], "r²SCAN": ["+1"]}}, "charge_transition_levels_eV": {"bare": {"+2/+1, which are never the lowest together in HSE06": {"HSE06": 2.75, "HISS": 3.27, "TASK": 1.99, "r²SCAN": 1.79}, "+2/0": {"HSE06": 2.04, "HISS": 2.48, "TASK": 1.38, "r²SCAN": 1.19}, "+1/0, which are never the lowest together in HSE06": {"HSE06": 1.34, "HISS": 1.7, "TASK": 0.77, "r²SCAN": 0.59}}, "passivated": "No deep level was found."}, "agreement_of_the_functionals": {"spread_of_the_binding_energy_at_mid-gap": "0.48 eV, or 9% of HSE06's binding energy", "all_give_the_reaction_with_the_elements_one_sign": true, "all_give_one_effect_on_the_gap": true}, "bare_at_mid-gap_in_HSE06": [{"charge": "+2", "net_spin_moment_mu_B": 0, "atoms": [{"atom": "Ga17", "bonds_angstrom": {"O236": 1.797, "O121": 1.828, "O122": 1.881, "O245": 1.986}, "bond_angles_degrees": [83.6, 97.9, 103.9, 107.4, 124.5, 128.9], "iao_charge": 1.08, "iao_charge_in_the_clean_stack": 1.08}, {"atom": "Ga9", "bonds_angstrom": {"O132": 1.806, "O250": 1.824, "O83": 1.889, "O218": 1.966}, "bond_angles_degrees": [85.3, 89.2, 99.9, 111.3, 135.6, 140.5], "iao_charge": 1.08, "iao_charge_in_the_clean_stack": 1.07}, {"atom": "In25", "bonds_angstrom": {"O66": 2.036, "O69": 2.066, "O240": 2.081, "O245": 2.158, "O220": 2.499}, "iao_charge": 1.22, "iao_charge_in_the_clean_stack": 1.24}, {"atom": "Ga3", "bonds_angstrom": {"O80": 1.868, "O95": 1.898, "O101": 1.899, "O105": 1.987}, "bond_angles_degrees": [83.4, 96.9, 97.7, 102.4, 122.2, 158.0], "iao_charge": 1.08, "iao_charge_in_the_clean_stack": 1.04}, {"atom": "O249", "bonds_angstrom": {"Ga5": 1.886, "Ga2": 1.952, "Zn42": 1.968}, "bond_angles_degrees": [88.1, 123.2, 125.8], "iao_charge": -0.91, "iao_charge_in_the_clean_stack": -0.88}, {"atom": "O116", "bonds_angstrom": {"Ga30": 1.866, "Zn56": 1.982, "In37": 2.138}, "bond_angles_degrees": [98.1, 106.2, 138.4], "iao_charge": -0.94, "iao_charge_in_the_clean_stack": -0.9}, {"atom": "Ga36", "bonds_angstrom": {"O220": 1.821, "O181": 1.83, "O222": 1.833, "O102": 1.934}, "bond_angles_degrees": [93.6, 94.3, 104.4, 108.5, 120.3, 126.2], "iao_charge": 1.09, "iao_charge_in_the_clean_stack": 1.08}, {"atom": "O69", "bonds_angstrom": {"Ga22": 1.864, "Zn43": 2.019, "In25": 2.066}, "bond_angles_degrees": [96.3, 118.7, 130.9], "iao_charge": -0.95, "iao_charge_in_the_clean_stack": -0.92}], "distances_across_the_defect_angstrom": {"Ga17–In25": 3.95, "Ga17–Ga9": 4.14, "Ga9–In25": 5.05}, "new_bonds_angstrom": {"Ga9–O218": 1.97, "Ga17–O245": 1.99, "In25–O69": 2.07, "In25–O220": 2.5, "Ga36–O102": 1.93}, "broken_bonds_angstrom": {"Ga3–O249": 2.64, "In25–O116": 2.9, "Ga36–O69": 2.86, "Ga40–O123": 2.52}, "largest_move_of_a_host_atom_angstrom": {"within 5 Å": 1.05, "beyond": 0.49}, "included_correction_for_periodic_images_eV": 0.21}], "passivated_in_HSE06": [{"charge": "+1", "net_spin_moment_mu_B": 0, "atoms": [{"atom": "F261", "bonds_angstrom": {"Ga9": 1.911, "Ga17": 2.02}, "bond_angles_degrees": [148.5], "iao_charge": -0.47}, {"atom": "Ga14", "bonds_angstrom": {"O121": 1.823, "O236": 1.828, "O188": 1.847, "O185": 1.852}, "bond_angles_degrees": [85.7, 95.9, 103.8, 110.1, 132.9, 134.2], "iao_charge": 1.09, "iao_charge_in_the_clean_stack": 1.1}, {"atom": "O115", "bonds_angstrom": {"Ga4": 1.813, "Ga30": 1.844, "In34": 2.053}, "bond_angles_degrees": [116.5, 118.5, 123.8], "iao_charge": -0.8, "iao_charge_in_the_clean_stack": -0.78}, {"atom": "O124", "bonds_angstrom": {"Ga1": 1.796, "Zn52": 1.996, "In37": 2.069}, "bond_angles_degrees": [112.1, 117.2, 119.6], "iao_charge": -0.93, "iao_charge_in_the_clean_stack": -0.82}, {"atom": "Ga17", "bonds_angstrom": {"O236": 1.881, "O234": 1.896, "O122": 1.912, "O245": 1.99, "F261": 2.02}, "iao_charge": 1.13, "iao_charge_in_the_clean_stack": 1.08}, {"atom": "O121", "bonds_angstrom": {"Ga14": 1.823, "Ga29": 1.946, "Zn47": 1.976}, "bond_angles_degrees": [93.3, 96.6, 131.7], "iao_charge": -0.93, "iao_charge_in_the_clean_stack": -0.87}, {"atom": "In25", "bonds_angstrom": {"O66": 2.021, "O240": 2.061, "O69": 2.082, "O245": 2.103}, "bond_angles_degrees": [93.5, 97.2, 98.4, 107.2, 120.7, 134.1], "iao_charge": 1.25, "iao_charge_in_the_clean_stack": 1.24}, {"atom": "O116", "bonds_angstrom": {"Ga30": 1.842, "Zn56": 1.961, "In37": 2.145}, "bond_angles_degrees": [106.7, 110.7, 129.2], "iao_charge": -0.95, "iao_charge_in_the_clean_stack": -0.9}], "new_bonds_angstrom": {"Ga9–F261": 1.91, "Ga14–O121": 1.82, "Ga17–O234": 1.9, "Ga17–O245": 1.99, "Ga17–F261": 2.02, "In25–O69": 2.08, "Ga36–O102": 2.08, "Zn47–O121": 1.98, "Zn52–O124": 2.0, "Zn54–O96": 2.01}, "broken_bonds_angstrom": {"Ga14–O115": 3.62, "Ga14–O124": 3.29, "Ga17–O121": 3.54, "In25–O116": 3.13, "Ga40–O123": 2.69, "Zn54–O234": 2.85, "Zn59–O121": 3.5}, "largest_move_of_a_host_atom_angstrom": {"within 5 Å": 1.87, "beyond": 0.43}, "included_correction_for_periodic_images_eV": -0.01, "near_atoms_angstrom": {"F261": [0.0, 0.0, 0.0], "Ga9": [-0.75, -0.73, 1.6], "Ga17": [0.87, -0.32, -1.79], "O245": [0.74, 1.65, -2.04], "O118": [-1.43, -1.64, -1.65], "O122": [1.3, -2.12, -1.31], "O132": [-1.09, 0.75, 2.58], "O250": [0.49, -1.84, 2.31], "O236": [2.68, 0.12, -1.55], "In25": [-1.27, 2.21, -1.81], "O83": [-2.48, -1.35, 1.4], "Ga16": [-0.36, -3.05, -1.2], "O121": [2.89, -1.32, 0.93], "Zn48": [-1.28, 2.6, 1.69], "O66": [-1.97, 2.81, -0.01], "Zn56": [-3.04, -1.6, -0.51], "Ga14": [3.49, 0.19, 0.09], "O116": [-3.5, 0.3, -0.7], "O234": [0.31, -0.76, -3.55], "O188": [3.19, 1.99, 0.37], "O240": [-1.94, 0.88, -3.23], "Zn47": [2.52, -3.14, 0.26], "Ga30": [-4.35, 0.8, 0.86], "Ga1": [3.83, -0.23, -2.93], "In37": [-4.02, 0.75, -2.73], "O69": [-1.14, 4.07, -2.72], "Ga4": [-3.63, 3.57, -0.43], "O185": [5.16, -0.29, 0.73], "Ga29": [4.61, -1.84, 1.7], "O115": [-4.8, 2.55, 0.5], "O124": [4.95, 1.15, -2.69], "In34": [4.64, 3.53, 1.4], "Zn52": [4.52, 2.92, -3.51]}}], "higher_forms_with_the_passivant": {"charge +1": {"r²SCAN": [{"eV_higher": 0.35, "net_spin_moment_mu_B": 0, "new_bonds_angstrom": {"Ga9–F261": 1.94, "Ga17–F261": 1.89, "In25–O69": 2.16, "Ga36–O102": 2.12}, "broken_bonds_angstrom": {"In25–O116": 3.02}}, {"eV_higher": 0.5, "net_spin_moment_mu_B": 0, "new_bonds_angstrom": {"Ga9–F261": 1.93, "Ga17–F261": 1.88, "In25–O69": 2.14, "Ga36–O102": 2.11, "Zn47–O121": 2.0}, "broken_bonds_angstrom": {"In25–O116": 3.11, "Ga40–O123": 2.58, "Zn47–O122": 2.49, "Zn59–O121": 3.57}}, {"eV_higher": 1.2, "net_spin_moment_mu_B": 0, "new_bonds_angstrom": {"Ga9–O118": 2.01, "Ga9–F261": 2.06, "Ga17–F261": 1.85, "In25–O69": 2.2, "Zn56–O93": 2.23}, "broken_bonds_angstrom": {"Ga6–O118": 2.94, "In25–O116": 2.91, "In32–O93": 2.84, "Ga40–O123": 2.59}}]}}, "charges_tried_and_not_held_with_the_passivant": {"r²SCAN": {"0": "an electron lay in the stack's own empty states, wholly or in part"}}, "run_times": ["r²SCAN relaxation in our DFT code, 67 runs (259 to 261 atoms): 158 to 1,042 s each on 16 vCPUs (AMD EPYC, Intel Xeon).", "search of the defect's forms with the learned potential PET-MAD, 6 runs (259 to 261 atoms): 237 to 687 s each on 16 vCPUs (AMD EPYC, Intel Xeon).", "r²SCAN single point with a search for lower states in our DFT code, 9 runs (259 to 261 atoms): 177 to 545 s each on 32 vCPUs (AMD EPYC, Intel Xeon).", "r²SCAN rough single points on the proposed forms in our DFT code, 17 runs (259 to 261 atoms): 50 to 292 s each on 16 vCPUs (AMD EPYC, Intel Xeon).", "relaxations with a learned potential, and not DFT, 14 runs (259 to 261 atoms): 5 to 25 s each on one shared H100.", "HSE06 relaxation in our DFT code, 5 runs (260 to 261 atoms): 405 to 2,720 s each on 32 vCPUs (AMD EPYC).", "HSE06 single point with a search for lower states in our DFT code (260 atoms): 1,134 s on 32 vCPUs (AMD EPYC).", "HSE06 relaxation in our DFT code (259 atoms): 26 s on one H100.", "HSE06 relaxation in our DFT code, 8 runs (259 to 261 atoms): 26 to 68 s each on one H200.", "HSE06 single point with a search for lower states in our DFT code, 6 runs (259 to 261 atoms): 60 to 109 s each on one H200.", "HISS single point with a search for lower states in our DFT code, 3 runs (259 to 260 atoms): 75 to 134 s each on one H200.", "HISS single point with a search for lower states in our DFT code (260 atoms): 1,857 s on 32 vCPUs (Intel Xeon).", "HISS single point with a search for lower states in our DFT code (259 atoms): 83 s on one H100.", "TASK single point with a search for lower states in our DFT code, 4 runs (259 to 260 atoms): 219 to 332 s each on 32 vCPUs (AMD EPYC, Intel Xeon).", "HSE06 single point with a search for lower states in our DFT code (261 atoms): 78 s on one H100."]}